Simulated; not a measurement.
{"formula": "CeNiB4", "space_group": "I4/mmm", "property": "optical response and colour of a metal", "method": {"name": "r²SCAN", "program": "dft", "known_error": "In our tests on 21 metals, its reflectance near 633 nm missed the measured one by 4 percentage points in the median, but by 19 to 28 in copper, TiN and AuAl₂, and in an earlier test by 38 in VN."}, "notes": ["The spectrum is that of independent particles, without local fields or spin–orbit coupling. The free electrons' damping isn't calculated, but taken as 0.1 eV. The transitions between bands are smeared by 0.1 eV, and their lifetimes, which would smooth peaks and dips, are left out.", "A reflectance is a flat surface's at normal incidence, and the colour is that of its mirror reflection in daylight. They and ε are means over polarisations. The film is free-standing and has that mean ε, and the sunlight is AM1.5G. The sphere is far smaller than the wavelength, and a value for a range is a mean over photon energy.", "Correlation, which makes the electrons of a narrow f band heavier, is left out, so the real plasma energies are probably lower. r²SCAN misplaces the f levels of Ce, so the transitions from or to them are unreliable.", "The lowest plasmon is taken as the first energy at which ε₁ rises through zero with an ε₂ under 2, or under 5 if that zero is sharp. The strongest peak of energy loss can lie far higher. Over 8 eV ε₁ often grazes zero, so the plasmon can be many eV wide, and another zero could have counted. Its energy hasn't been tested against measurement.", "The remaining notes are on the crystal's structure and ground state.", "r²SCAN leaves the 4f electron of trivalent Ce at the Fermi level, which can make an insulator a metal. A partly filled 4f shell has several states in r²SCAN, and a calculation can end in one that is up to 0.1 eV per atom above the lowest."], "values": {"unscreened_plasma_energy_of_free_electrons_eV": 2.04, "least_unscreened_plasma_energy_over_polarisations_eV": 1.98, "polarisation_of_plasmon_and_onset": "none, as they are those of the mean ε", "lowest_plasmon_eV": 17.6, "interband_onset_eV": null, "reflectance_percent": {"450 nm": 46, "550 nm": 47, "633 nm": 52, "650 nm": 53}, "permittivity_at_633_nm": {"ε1": -1.0, "ε2": 17}, "interband_ε2": {"0.5 eV": 52, "0.75 eV": 31, "1 eV": 39, "1.25 eV": 31, "1.5 eV": 25, "2 eV": 17, "3 eV": 11, "5 eV": 7.4}, "plasmonic_quality_−ε1/ε2_at_633_nm": 0.06, "colour_CIELAB": {"L*": 75, "a*": 4, "b*": 3, "C*": 5}, "sunlight_absorbed_by_an_opaque_piece_percent": 46, "daylight_through_a_10_nm_film_percent": 30, "width_of_hyperbolic_range_eV": 0.0, "absorption_of_a_small_sphere_in_water_um2_per_um3": {"400 to 700 nm": 18, "700 to 1350 nm": 5.2}, "mean_interband_ε2_from_800_to_2500_nm": 34}, "structure": {"cell": {"a": 7.599, "c": 8.573}, "sites": [["Ce", "4d", 0, 0.5, 0.25], ["Ce", "4e", 0, 0, 0.2984], ["Ni", "8i", 0.2268, 0, 0], ["B", "16l", 0.2248, 0.3884, 0], ["B", "16m", 0.2338, 0.2338, 0.1525]], "relaxed_in": "r²SCAN", "starting_structure": "a calculated one from the Materials Project"}, "ground_state": {"method": "r²SCAN", "program": "dft", "energy_above_hull_meV_per_atom": 0, "magnetic_order": "none"}, "notes_on_the_results": {"notes": ["The free electrons' plasma energy is 2.04 eV (2.0 across c and 2.2 along c). The mean ε₁ first rises through zero at 0.69 eV, but with an ε₂ of 34 that is too damped to count as a plasmon. The lowest zero that is sharp, or has little loss, is the plasmon at 17.60 eV.", "The mean ε₂ of the transitions between bands is already over 1 at 0.3 eV, the lowest energy that is looked at, so no onset is given. A clear window, in which it stays under 1 just above the plasmon, is looked for only where the plasmon lies under 5 eV.", "The absorption of a small sphere of it in water has no strong, clear peak between 0.5 and 5 eV, but rises to 51 μm² per μm³ by 5 eV. The sphere's plasmon needs ε₁ near −3.5 and a small ε₂.", "From 2.64 eV to 3.17 eV, ε₁ is negative for one polarisation and positive for another, and that is the widest of several such stretches. But to count as hyperbolic it has to be larger in size than ε₂ in both, and no such range is 0.05 eV wide. Within that stretch it comes nearest at 2.87 eV, where ε is 0.70 + 12i across c and −0.66 + 11i along c."]}, "run_times": {"this_property": ["r²SCAN single point with independent-particle optics (24 atoms, 256 k-points, 151 empty bands): 29 min on 4 vCPUs (AMD EPYC)."]}}